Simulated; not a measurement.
{"title": "Ligand's removal by adsorbed hydrogen, on bare Mo(110): first CpH dissociates at a bond to H; and in this step the two parts join again and leave", "sort": "ligand's removal by adsorbed hydrogen", "process": "Steps of this sort occur in the reducing step of a metal's deposition. These molecules and this surface are one of many combinations that were calculated for comparison, and need not be a working process.", "equation": "C₅H₅* + H* → CpH", "notation": "A star marks what is bound to the surface.", "surface": "bare Mo(110), carrying the product of CpH → C₅H₅* + H*", "molecules": ["CpH, cyclopentadiene"], "series": [{"series": "on several surfaces: first CpH dissociates at a bond to H; and in this step the two parts join again and leave", "what_changes": "the surface", "here": "bare Mo(110)"}, {"series": "on bare Mo(110): first HL dissociates at a bond to H; and in this step the two parts join again and leave", "what_changes": "the ligand L", "here": "Cp"}], "method": {"slab": "The slab was cut from the bulk crystal, with 4 atomic layers. The lowest 2 are held at the bulk's places. The cell has r²SCAN+rVV10's own lattice constants. For this record DFT relaxed all but the 32 held atoms of the slab's 75 (Mo₆₄C₅H₆), in a periodic cell of 10.89 by 10.89 Å at 109° (1.12 nm²) that is 22.5 Å high.", "dft": "Plane-wave PAW DFT in our DFT code, with a cutoff of 510 eV (around which the plane waves fade out), a 3×3 mesh of k-points centred on Γ, Gaussian smearing of 0.2 eV and a dipole correction. Each gas is one molecule in a box, at the same cutoff. Structures were converged on r²SCAN+rVV10's own forces, to 0.03 eV/Å unless a doubt says otherwise, by our optimiser, in which a learned potential only chooses the next point. Each energy is then a single point with a search for lower electronic states, magnetic ones included. The values in rev-vdW-DF2 and RPBE are such single points on r²SCAN+rVV10's structures, and not those methods' own minima or saddles. RPBE has no dispersion term, so can put a state that dispersion binds, as it does a large adsorbed molecule, far too high.", "search": "Paths were searched with the potential PET-MAD (PET-MAD-S 1.6, learned from r²SCAN without spin), with D3(BJ) added. From 5 choices of reacting atoms it relaxed 190 poses with the bonds half made, tried to climb from 2 of them to saddles, and drove the bonds from 20 other starts, and found 19 paths, repeats included. A second learned potential made 121 further searches for saddles. The path that is given began as the second potential's proposal. 4 of the lowest paths were then tried in DFT. The record gives one that runs downhill from the gas if there is one, and otherwise the lowest, preferring those without side reactions. Each saddle has a negative curvature in DFT, and was followed down on both sides. A lower path, or another reaction altogether, may exist.", "zero_point_terms": "They are harmonic, from the vibrations of 18 atoms at and around the reacting bonds, with all the others held. Each is for r²SCAN+rVV10's own states, and needn't suit a method whose value is between others.", "warnings": "The optimiser's points go through the program's interface for dynamics, which can warn of a trajectory's energy whenever the search jumps to an unrelated structure. A real change of electronic state at a given structure shows against its single point, and is then listed as a doubt."}, "known_errors": ["Too few measurements were found to check this sort of step. Against the barrier to H₂'s desorption from Cu(111), derived from experiments, r²SCAN+rVV10 was 0.10 eV too high (11% of its size). On the same structures the error was 0.01 eV (1%) in rev-vdW-DF2, 0.01 eV (1%) in RPBE.", "In 97 random steps of this kind, searched with one potential, a second search with twice the tries found a path more than 0.1 eV lower, or one with no barrier, in 16, where barriers averaged 0.9 eV. Three slower ones hadn't ended, and neither search can find a mechanism that wasn't among its routes.", "On our structures, mostly of non-metals, VASP's single points repeated 133 of r²SCAN+rVV10's barriers to 0.008 eV on average (1% of their mean size), and 159 reaction energies to 0.012 eV (1%). A finer k-mesh moved such values by under 0.01 eV on average (under 1%), and by 0.17 eV at most.", "Energies are electronic ones, extrapolated to no smearing, with no zero-point, thermal or entropy terms and no spin–orbit coupling. They hold for this slab and coverage, and the slab's size wasn't varied for this case."], "reacting_bonds": {"site_and_mechanism": "from neighbouring sites", "bonds_to_form": ["H72–C69"], "bonds_free_to_break_or_stay": ["H72–Mo59", "H72–Mo63", "H72–Mo64", "C65–Mo53", "C65–Mo56", "C66–Mo52", "C66–Mo56", "C67–Mo52", "C68–Mo49", "C68–Mo52", "C69–Mo49", "C69–Mo53"]}, "outcome": "One saddle was found on the path. The path's largest rise is from the surface before the step to the products apart.", "values": [{"quantity": "barrier", "definition": "The energy of the saddle less that of the surface before the step. The path itself starts 0.27 eV above the latter, and no barrier between those two was calculated.", "eV": {"r²SCAN+rVV10": 1.0, "rev-vdW-DF2": 0.94, "RPBE": 0.95}, "agreement": "The slab's 2 methods with dispersion span 0.06 eV, or 6% of r²SCAN+rVV10's value.", "zero_point_term_to_add_eV": {"r²SCAN+rVV10": -0.04}}, {"quantity": "reverse barrier", "definition": "The energy of the saddle less that of the path's end.", "eV": {"r²SCAN+rVV10": 0.2, "rev-vdW-DF2": 0.18, "RPBE": 0.2}, "agreement": "The slab's 2 methods with dispersion span 0.02 eV, or 10% of r²SCAN+rVV10's value.", "zero_point_term_to_add_eV": {"r²SCAN+rVV10": -0.12}}, {"quantity": "largest rise", "definition": "Each method's own largest rise from one state to a later one, between the reactants and the products, among the states that it calculated. In r²SCAN+rVV10 it's from the surface before the step to the products apart.", "eV": {"r²SCAN+rVV10": 3.57, "rev-vdW-DF2": 3.22, "RPBE": 1.75}, "agreement": "The slab's 2 methods with dispersion span 0.35 eV, or 10% of r²SCAN+rVV10's value.", "zero_point_term_to_add_eV": {"r²SCAN+rVV10": 0.15}}, {"quantity": "reaction energy", "definition": "The energy of the products apart less that of the surface before the step. It's negative where the step releases energy. The surface after was relaxed from this path's end, and may not be in its lowest form.", "eV": {"r²SCAN+rVV10": 3.57, "rev-vdW-DF2": 3.22, "RPBE": 1.75}, "agreement": "The slab's 2 methods with dispersion agree on the sign, and span 0.35 eV, or 10% of r²SCAN+rVV10's value. RPBE, without dispersion, has the same sign as r²SCAN+rVV10.", "zero_point_term_to_add_eV": {"r²SCAN+rVV10": 0.15}}, {"quantity": "reaction energy before anything leaves", "definition": "The energy of the path's end less that of the surface before the step.", "eV": {"r²SCAN+rVV10": 0.8, "rev-vdW-DF2": 0.76, "RPBE": 0.75}, "agreement": "The slab's 2 methods with dispersion agree on the sign, and span 0.04 eV, or 5% of r²SCAN+rVV10's value. RPBE, without dispersion, has the same sign as r²SCAN+rVV10.", "zero_point_term_to_add_eV": {"r²SCAN+rVV10": 0.08}}, {"quantity": "desorption energy of what leaves", "definition": "The energy of the products apart less that of the path's end. It includes the surface's relaxation afterwards, and no barrier to it was searched for.", "eV": {"r²SCAN+rVV10": 2.77, "rev-vdW-DF2": 2.46, "RPBE": 1.0}, "agreement": "The slab's 2 methods with dispersion agree on the sign, and span 0.31 eV, or 11% of r²SCAN+rVV10's value. RPBE, without dispersion, has the same sign as r²SCAN+rVV10.", "zero_point_term_to_add_eV": {"r²SCAN+rVV10": 0.07}}], "rate_constants": {"about": "log₁₀ of rates in s⁻¹ over one saddle at one site, by harmonic transition-state theory. Each takes its method's energies, and r²SCAN+rVV10's quantum vibrations of the atoms that the zero-point terms cover, with those under 50 cm⁻¹ raised to that. The spread is that of the methods with dispersion. It isn't the whole error, since tunnelling, other paths, anharmonic motion and the other atoms' entropy are left out. None is given where a barrier is too low for the theory, or from a molecule that the method binds by under 3kT. They haven't been checked against measurements, and aren't rates of growth or etching.", "tables": [{"of": "From the surface before the step over the saddle. The products lie above this saddle, so the whole step can be far slower.", "rates": [{"celsius": 100, "log10_per_second": {"r²SCAN+rVV10": 0.0, "rev-vdW-DF2": 0.8, "RPBE": 0.7}, "spread_in_decades": 0.8}, {"celsius": 200, "log10_per_second": {"r²SCAN+rVV10": 2.8, "rev-vdW-DF2": 3.4, "RPBE": 3.4}, "spread_in_decades": 0.6}, {"celsius": 300, "log10_per_second": {"r²SCAN+rVV10": 4.7, "rev-vdW-DF2": 5.1, "RPBE": 5.1}, "spread_in_decades": 0.4}, {"celsius": 400, "log10_per_second": {"r²SCAN+rVV10": 6.0, "rev-vdW-DF2": 6.4, "RPBE": 6.3}, "spread_in_decades": 0.4}]}, {"of": "Backwards from the path's end over the saddle. The molecule can desorb instead, so this doesn't rank gases by how readily they react.", "rates": [{"celsius": 100, "log10_per_second": {"r²SCAN+rVV10": 11.8, "rev-vdW-DF2": null, "RPBE": 11.8}}]}]}, "notes": ["A separate search over sites and conformers found no product of this equation alone that lies more than 0.05 eV below this path's."], "states": {"about": "All of these are r²SCAN+rVV10's, unless a key names another method. An atom's number is its place in the cell, and a bonded neighbour is any atom within about 1.3 times the sum of the covalent radii, which at a saddle can be a mere contact. Energies count from the surface before the step, with any arriving gas far away. An imaginary wavenumber is from DFT's curvature along a direction that the optimiser's model gave, so its size is a lower limit. Stiff vibrations are the harmonic ones above 1300 cm⁻¹, of the atoms around the reacting bonds alone. Where a molecule has no bound empty level, its LUMO is a state of its box. A d band's centre is taken from 10 eV below the Fermi level to 5 eV above. The dipole is the whole cell's, and is positive where its positive end is on top.", "in_order": [{"state": "the surface before the step", "is": "a minimum", "energy_eV": 0.0, "lengths_Å": {"H72–C69": 5.56, "H72–Mo59": 2.02, "H72–Mo63": 1.93, "H72–Mo64": 2.05, "C65–Mo53": 2.34, "C65–Mo56": 2.5, "C66–Mo52": 2.54, "C66–Mo56": 2.4, "C67–Mo52": 2.24, "C68–Mo49": 2.4, "C68–Mo52": 2.54, "C69–Mo49": 2.51, "C69–Mo53": 2.34}, "stiff_vibrations_per_cm": [1352, 1356, 3118, 3120, 3129, 3136, 3202], "bonded_neighbours_Å": {"Mo49": "C68 2.40, C69 2.51, 10 Mo at 2.67 to 3.21", "Mo52": "C67 2.24, C66 2.54, C68 2.54, 10 Mo at 2.70 to 3.17", "Mo53": "C69 2.34, C65 2.34, 10 Mo at 2.65 to 3.17", "Mo56": "C66 2.40, C65 2.50, 10 Mo at 2.67 to 3.21", "Mo59": "H72 2.02, 10 Mo at 2.66 to 3.13", "Mo63": "H72 1.93, 10 Mo at 2.62 to 3.13", "Mo64": "H72 2.05, 10 Mo at 2.61 to 3.21", "C65": "H70 1.09, C66 1.48, C69 1.50, Mo53 2.34, Mo56 2.50", "C66": "H71 1.09, C67 1.44, C65 1.48, Mo56 2.40, Mo52 2.54", "C67": "H73 1.08, C68 1.44, C66 1.44, Mo52 2.24", "C68": "H74 1.09, C67 1.44, C69 1.48, Mo49 2.40, Mo52 2.54", "C69": "H75 1.08, C68 1.48, C65 1.50, Mo53 2.34, Mo49 2.51", "H72": "Mo63 1.93, Mo59 2.02, Mo64 2.05"}, "bader_charges_e": {"Mo49": 0.21, "Mo52": 0.29, "Mo53": 0.27, "Mo56": 0.21, "Mo59": 0.08, "Mo63": 0.13, "Mo64": 0.11, "C65": -0.28, "C66": -0.26, "C67": -0.18, "C68": -0.26, "C69": -0.28, "H72": -0.51}, "work_function_eV": 4.05, "d_band_centres_from_the_fermi_level_eV": {"Mo49": -0.42, "Mo52": -0.36, "Mo53": -0.41, "Mo56": -0.42, "Mo59": -0.43, "Mo63": -0.43, "Mo64": -0.45}, "dipole_e_Å": 0.48}, {"state": "the path's start", "is": "a minimum", "energy_eV": 0.27, "lengths_Å": {"H72–C69": 2.56, "H72–Mo59": 4.85, "H72–Mo63": 3.76, "H72–Mo64": 1.98, "C65–Mo53": 2.86, "C65–Mo56": 2.47, "C66–Mo52": 3.48, "C66–Mo56": 2.15, "C67–Mo52": 3.27, "C68–Mo49": 4.92, "C68–Mo52": 2.5, "C69–Mo49": 3.86, "C69–Mo53": 3.76}, "other_bonds_since_the_reactants": "Mo49–H72, Mo51–C67, Mo51–C68, Mo52–C69, Mo52–H72, Mo55–C67 and Mo56–C67 formed"}, {"state": "the saddle", "is": "a saddle", "energy_eV": 1.0, "lengths_Å": {"H72–C69": 1.49, "H72–Mo59": 5.71, "H72–Mo63": 4.2, "H72–Mo64": 3.01, "C65–Mo53": 2.68, "C65–Mo56": 2.36, "C66–Mo52": 3.66, "C66–Mo56": 2.15, "C67–Mo52": 3.29, "C68–Mo49": 4.68, "C68–Mo52": 2.39, "C69–Mo49": 3.68, "C69–Mo53": 3.52}, "angles_deg": {"Mo59–H72–C69": 106, "Mo63–H72–C69": 87, "Mo64–H72–C69": 127, "Mo49–C69–H72": 17, "Mo53–C69–H72": 62}, "imaginary_wavenumber_per_cm": 952, "stiff_vibrations_per_cm": [1302, 1750, 2986, 3055, 3079, 3094, 3154], "bonded_neighbours_Å": {"Mo49": "10 Mo at 2.65 to 3.15", "Mo52": "H72 1.80, C69 2.28, C68 2.39, 10 Mo at 2.68 to 3.21", "Mo53": "10 Mo at 2.66 to 3.21, C65 2.68", "Mo56": "C66 2.15, C65 2.36, C67 2.41, 10 Mo at 2.65 to 3.21", "Mo59": "10 Mo at 2.65 to 3.15", "Mo63": "10 Mo at 2.61 to 3.13", "Mo64": "10 Mo at 2.65 to 3.15", "C65": "H70 1.09, C66 1.46, C69 1.50, Mo56 2.36, Mo53 2.68", "C66": "H71 1.08, C65 1.46, C67 1.47, Mo56 2.15", "C67": "H73 1.10, C66 1.47, C68 1.53, Mo56 2.41, Mo55 2.54, Mo51 2.59", "C68": "H74 1.09, C69 1.49, C67 1.53, Mo51 2.36, Mo52 2.39", "C69": "H75 1.09, C68 1.49, C65 1.50, Mo52 2.28", "H72": "Mo52 1.80"}, "bader_charges_e": {"Mo49": 0.01, "Mo52": 0.34, "Mo53": 0.06, "Mo56": 0.35, "Mo59": -0.08, "Mo63": -0.04, "Mo64": -0.04, "C65": -0.27, "C66": -0.2, "C67": -0.36, "C68": -0.33, "C69": -0.13, "H72": -0.18}, "work_function_eV": 3.96, "dipole_e_Å": 0.54, "other_bonds_since_the_reactants": "Mo51–C67, Mo51–C68 and Mo55–C67 formed"}, {"state": "the path's end", "is": "a minimum", "energy_eV": 0.8, "lengths_Å": {"H72–C69": 1.16, "H72–Mo59": 5.68, "H72–Mo63": 4.11, "H72–Mo64": 3.21, "C65–Mo53": 2.64, "C65–Mo56": 2.34, "C66–Mo52": 3.71, "C66–Mo56": 2.16, "C67–Mo52": 3.35, "C68–Mo49": 4.76, "C68–Mo52": 2.45, "C69–Mo49": 3.82, "C69–Mo53": 3.59}, "stiff_vibrations_per_cm": [1609, 2317, 2971, 2986, 3027, 3062, 3152], "bonded_neighbours_Å": {"Mo49": "10 Mo at 2.63 to 3.16", "Mo52": "H72 2.01, C69 2.42, C68 2.45, 10 Mo at 2.66 to 3.20", "Mo53": "C65 2.64, 10 Mo at 2.66 to 3.20", "Mo56": "C66 2.16, C65 2.34, C67 2.39, 10 Mo at 2.66 to 3.20", "Mo59": "10 Mo at 2.65 to 3.15", "Mo63": "10 Mo at 2.61 to 3.13", "Mo64": "10 Mo at 2.65 to 3.16", "C65": "H70 1.10, C66 1.46, C69 1.52, Mo56 2.34, Mo53 2.64", "C66": "H71 1.08, C65 1.46, C67 1.47, Mo56 2.16", "C67": "H73 1.10, C66 1.47, C68 1.52, Mo56 2.39, Mo55 2.52, Mo51 2.65", "C68": "H74 1.09, C67 1.52, C69 1.53, Mo51 2.31, Mo52 2.45", "C69": "H75 1.10, H72 1.16, C65 1.52, C68 1.53, Mo52 2.42", "H72": "C69 1.16, Mo52 2.01"}, "bader_charges_e": {"Mo49": -0.07, "Mo52": 0.25, "Mo53": 0.06, "Mo56": 0.37, "Mo59": -0.08, "Mo63": -0.05, "Mo64": -0.06, "C65": -0.3, "C66": -0.2, "C67": -0.35, "C68": -0.36, "C69": -0.05, "H72": -0.06}, "work_function_eV": 3.94, "dipole_e_Å": 0.55, "other_bonds_since_the_reactants": "Mo51–C67, Mo51–C68, Mo52–C69, Mo52–H72, Mo55–C67 and Mo56–C67 formed"}, {"state": "the surface after the step", "is": "a minimum", "bonded_neighbours_Å": {"Mo49": "10 Mo at 2.65 to 3.15", "Mo52": "10 Mo at 2.65 to 3.14", "Mo53": "10 Mo at 2.65 to 3.14", "Mo56": "10 Mo at 2.65 to 3.14", "Mo59": "10 Mo at 2.65 to 3.14", "Mo63": "10 Mo at 2.65 to 3.14", "Mo64": "10 Mo at 2.65 to 3.15"}, "bader_charges_e": {"Mo49": -0.07, "Mo52": -0.07, "Mo53": -0.07, "Mo56": -0.07, "Mo59": -0.07, "Mo63": -0.07, "Mo64": -0.07}, "work_function_eV": 4.74, "dipole_e_Å": 0.08}, {"state": "the leaving gas", "is": "a molecule of C₅H₆", "lengths_Å": {"H72–C69": 1.1}, "bonded_neighbours_Å": {"C65": "H70 1.08, C66 1.35, C69 1.50", "C66": "H71 1.08, C65 1.35, C67 1.46", "C67": "H73 1.08, C68 1.35, C66 1.46", "C68": "H74 1.08, C67 1.35, C69 1.50", "C69": "H75 1.10, H72 1.10, C65 1.50, C68 1.50", "H72": "C69 1.10"}, "bader_charges_e": {"C65": -0.05, "C66": -0.04, "C67": -0.04, "C68": -0.05, "C69": 0.02, "H72": 0.03}, "homo_lumo_gap_eV": {"r²SCAN+rVV10": 4.15}}]}, "structures": {"about": "Positions in Å of the reacting groups and the atoms that hold them, with the vacuum along +z. The slab is periodic in its plane, so two bonded atoms may be printed a cell apart. The minima and saddles are r²SCAN+rVV10's.", "the path's start": "Mo49 3.60 5.18 12.59; Mo51 5.47 0.03 12.62; Mo52 4.51 2.54 12.83; Mo53 6.34 5.13 12.61; Mo55 8.18 -0.03 12.61; Mo56 7.32 2.61 12.62; Mo59 10.88 0.02 12.58; Mo63 2.70 0.00 12.57; Mo64 1.79 2.57 12.60; C65 6.27 3.26 14.77; C66 7.41 2.36 14.76; C67 6.88 1.01 14.50; C68 5.37 1.09 14.68; C69 5.05 2.49 14.95; H70 6.35 4.29 15.13; H71 8.33 2.54 15.30; H72 3.11 3.57 13.67; H73 7.42 0.16 14.94; H74 4.82 0.32 15.20; H75 4.26 2.80 15.61", "the saddle": "Mo49 3.60 5.15 12.59; Mo51 5.46 0.04 12.62; Mo52 4.48 2.54 12.74; Mo53 6.35 5.14 12.62; Mo55 8.17 -0.01 12.61; Mo56 7.34 2.64 12.65; Mo59 10.88 0.02 12.58; Mo63 2.69 -0.01 12.56; Mo64 1.81 2.57 12.58; C65 6.46 3.44 14.69; C66 7.51 2.44 14.78; C67 6.89 1.14 14.48; C68 5.37 1.32 14.59; C69 5.15 2.75 14.91; H70 6.62 4.43 15.12; H71 8.43 2.53 15.35; H72 4.15 3.58 14.17; H73 7.35 0.25 14.93; H74 4.80 0.61 15.19; H75 4.59 2.98 15.82", "the path's end": "Mo49 3.60 5.16 12.56; Mo51 5.45 0.04 12.62; Mo52 4.47 2.52 12.72; Mo53 6.33 5.13 12.64; Mo55 8.18 -0.01 12.61; Mo56 7.34 2.63 12.65; Mo59 10.87 0.02 12.58; Mo63 2.68 -0.02 12.57; Mo64 1.82 2.56 12.58; C65 6.47 3.44 14.66; C66 7.55 2.47 14.79; C67 6.96 1.15 14.49; C68 5.45 1.26 14.58; C69 5.19 2.70 15.02; H70 6.61 4.44 15.09; H71 8.47 2.60 15.35; H72 4.23 3.20 14.59; H73 7.47 0.27 14.91; H74 4.93 0.52 15.18; H75 4.93 2.75 16.08"}, "run_times": ["search for the lowest product with the learned potential PET-MAD and D3(BJ), 2 runs (75 atoms): 86 to 291 s each on 16 vCPUs (AMD EPYC).", "first guesses at the step's saddles with the learned potential PET-MAD and D3(BJ), 2 runs (75 atoms): 209 to 254 s each on 16 vCPUs (Intel Xeon).", "relaxations with a learned potential, and not DFT, 2 runs (64 to 75 atoms): 4 to 47 s each on one shared H100.", "checks of the proposed structures with the learned potential PET-MAD and D3(BJ), 3 runs (75 atoms): 17 to 72 s each on 8 vCPUs (AMD EPYC, Intel Xeon).", "r²SCAN+rVV10 relaxation in our DFT code, with the learned potential PET-MAD choosing the steps, 9 runs (64 to 75 atoms): 83 to 312 s each on 16 vCPUs (AMD EPYC).", "r²SCAN+rVV10 single point in our DFT code, with a search for lower electronic states, 12 runs (64 to 75 atoms): 422 to 930 s each on 16 vCPUs (AMD EPYC, Intel Xeon).", "r²SCAN+rVV10 relaxation of a molecule in our DFT code, with the learned potential PET-MAD choosing the steps, 3 runs (11 atoms): 28 to 43 s each on 8 vCPUs (AMD EPYC).", "r²SCAN+rVV10 single point of a molecule in our DFT code, with a search for lower electronic states, 3 runs (11 atoms): 34 to 58 s each on 8 vCPUs (AMD EPYC).", "search for the step's paths with the learned potential PET-MAD and D3(BJ) (75 atoms): 2,027 s on 16 vCPUs (Intel Xeon).", "searches for saddles and their ends with a learned potential, and not DFT, 3 runs (75 atoms): 5 to 175 s each on one shared H100.", "turning groups about their bonds, with no energies: 2 s on 4 vCPUs (Intel Xeon).", "r²SCAN+rVV10 search for saddles and their ends in our DFT code, with the learned potential PET-MAD choosing the steps (75 atoms): 1,686 s on 16 vCPUs (AMD EPYC).", "rev-vdW-DF2 single point of a molecule in our DFT code, with a search for lower electronic states (11 atoms): 28 s on 8 vCPUs (Intel Xeon).", "RPBE single point of a molecule in our DFT code, with a search for lower electronic states (11 atoms): 15 s on 8 vCPUs (AMD EPYC).", "rev-vdW-DF2 single point in our DFT code, with a search for lower electronic states (75 atoms): 257 s on 16 vCPUs (AMD EPYC).", "RPBE single point in our DFT code, with a search for lower electronic states (75 atoms): 221 s on 16 vCPUs (AMD EPYC).", "rev-vdW-DF2 single points on 3 structures in our DFT code, with a search for lower electronic states (75 atoms): 735 s on 16 vCPUs (AMD EPYC).", "RPBE single points on 3 structures in our DFT code, with a search for lower electronic states (75 atoms): 673 s on 16 vCPUs (AMD EPYC).", "r²SCAN+rVV10 force constants by finite differences in our DFT code, 4 runs (64 to 75 atoms): 824 to 9,703 s each on 16 vCPUs (AMD EPYC, Intel Xeon).", "r²SCAN+rVV10 force constants by finite differences in our DFT code (11 atoms): 657 s on 8 vCPUs (Intel Xeon)."]}